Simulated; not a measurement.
{"property": "adsorption energy", "adsorbate": "Hacac", "adsorbate_name": "acetylacetone (enol)", "adsorbate_formula": "C5H8O2", "surface": "α-quartz SiO₂(10-10) with 7.6 vicinal silanols per nm²", "series": ["Adsorption of Hacac on hydroxylated SiO₂, changing its form and face"], "definition": "The energy of the slab with one adsorbate, less those of the relaxed clean slab and the free adsorbate, so that a negative one means binding. It has no zero-point, thermal or spin–orbit term.", "method": "Plane-wave PAW DFT, with a dipole correction and Gaussian smearing of 0.01 eV, extrapolated to none. r²SCAN+rVV10 relaxed the slabs at a cutoff of 570 eV with the Γ point. rev-vdW-DF2, RPBE-D3, HSE06-D3 and ωB97M-V are self-consistent single points on those structures, at 510 eV (570 for ωB97M-V). D3 is the dftd3 library's, with zero damping for RPBE and Becke–Johnson damping for HSE06. The free adsorbate is in a box, at Γ, relaxed from a conformer that the learned potential OrbMol chose. The DFT code's cutoffs are the middle of a smooth edge, and its single points have its search for lower electronic states. The slab's runs have no spin, and that with the adsorbate was tested for a magnetic state.", "slab": "The slab was cut from the bulk crystal, with six planes of Si. Its lowest layers are held at the bulk's places, and their cut bonds are capped with OH. Its top was annealed with the learned potential PET-MAD-S 1.6, and r²SCAN+rVV10 then chose among several forms. Its cell has 30 Si, 70 O and 20 H, and one adsorbate on one side, which is 0.76 per nm².", "search": "The learned potential PET-MAD with D3 and another learned potential proposed poses from 240 starts and 48 further moves. DFT took a few steps in 10 trials, and went on to relax 5. The search was for the whole molecule, and didn't look for its reactions, whose products may lie much lower. Starts were put in contact, so a barrier may lie between the gas and a structure here.", "known_errors": "Against 14 measured energies of small molecules on hydroxylated silica, r²SCAN+rVV10 failed our check. It missed them by 0.51 eV on average (95% of their mean), mostly binding too strongly, and changes between like cases by 0.30 eV (326%). The other methods' errors in the energies were 83% in rev-vdW-DF2, 78% in RPBE-D3, 101% in HSE06-D3 and 93% in ωB97M-V. All but one of those cases set a powder against the best site of a small patch of glass, which has deep hollows and strained Si. They leave out additions across a Si–O bond, by a rule made after the first results. On quartz, the one crystal, r²SCAN+rVV10's error was 5%. In 76 adsorptions of molecules on silicon and, less often, its oxide and nitride, mostly weak ones, the mean differences from our values corrected to CCSD(T) were 8% (0.05 eV) for r²SCAN+rVV10, 10% for rev-vdW-DF2, 12% for ωB97M-V, 15% for RPBE-D3 and 17% for HSE06-D3. In 70 random cases, two searches that were at least as thorough as this one differed by over 0.05 eV in five (by up to 1.2 eV, or about 50%), and in a sixth only one of them found a minimum with the molecule whole. So a lower structure is missed in a few per cent or more. In 25 cases, 1.3 to 2 times the area moved the energy by 0.02 eV on average (1%), and 0.19 at most. In 27 cases on nine crystalline faces, a slab half as thick again moved it by 0.01 eV on average (1%) and 0.08 at most, but on rutile TiO₂(110) the thickness moved it by up to 0.3 eV (12%).", "adsorption_energy_eV": {"r²SCAN+rVV10": -0.82, "rev-vdW-DF2": -0.71, "RPBE-D3": -0.65, "HSE06-D3": -0.77, "ωB97M-V": -0.83}, "agreement": "The 5 functionals agree on the sign. They span 0.18 eV, or 22% of r²SCAN+rVV10's value.", "log10_of_the_desorption_rate_per_s": {"about": "Only an estimate, which takes the binding energy for the barrier. Its prefactor of 1e16 per second is assumed, and could be off by two or three powers of ten. Each 0.1 eV of error in the energy is about another, and r²SCAN+rVV10 mostly binds too strongly, so the true rate is probably higher, and may lie outside the range. A reaction may come first.", "150 °C": {"r²SCAN+rVV10": 6, "range_over_the_functionals": [6, 8]}, "300 °C": {"r²SCAN+rVV10": 9, "range_over_the_functionals": [9, 10]}}, "in_r²SCAN+rVV10": {"geometry": {"about": "A bond here is a distance within 0.4 Å of the sum of two covalent radii, or 0.3 Å with H.", "binding": "No atom of it is within bonding distance of the surface. It accepts 1 hydrogen bond.", "hydrogen_bonds_ang": [{"surface O–H···O": 1.61}], "height_of_its_lowest_O_over_the_outermost_O_ang": 1.65, "its_most_changed_bonds_free_and_adsorbed_ang": {"O–H": [[1.036, 1.003]], "C–O": [[1.254, 1.265], [1.312, 1.315]]}, "largest_move_in_the_slab_but_for_H_ang": {"O": 0.37}, "shortest_distance_to_its_periodic_images_ang": 6.71}, "parts_of_the_energy_eV": {"straining_the_slab": 0.2, "straining_the_adsorbate": 0.04, "joining_the_two_in_those_shapes": -1.06}, "rVV10's_term_within_the_whole_eV": -0.32, "bader_charges_e": {"net_on_the_adsorbate's_atoms": 0.05, "at_its_closest_bonds_before_and_after": {"surface H (which had bonds to 1 O)": [0.64, 0.66], "adsorbate O (which had bonds to 1 C)": [-1.2, -1.22]}}, "dipole_of_the_free_adsorbate_debye": 3.12, "shift_of_the_vacuum_level_on_adsorption_eV": -0.82, "other_relaxed_structures": [{"binding": "No atom of it is within bonding distance of the surface. It accepts 2 hydrogen bonds.", "energy_from_the_same_zero_eV": -0.8}], "structure": {"about": "In Å, from the slab's nearest atom, with z along the outward normal.", "cell_ang": [[11.121, 0.0, 0.0], [0.937, 11.766, 0.0], [0.0, 0.0, 30.0]], "adsorbate": ["C -1.48 -1.14 2.07", "C -1.66 0.32 1.77", "O -0.80 0.91 1.06", "C -2.77 1.02 2.32", "C -2.96 2.36 2.07", "C -4.14 3.13 2.53", "O -2.09 3.07 1.38", "H -1.18 -1.67 1.16", "H -2.38 -1.59 2.46", "H -0.67 -1.25 2.80", "H -3.51 0.48 2.89", "H -4.62 3.60 1.67", "H -4.85 2.50 3.05", "H -3.81 3.94 3.19", "H -1.36 2.44 1.10"], "nearest_atoms_of_the_slab": ["H 0.00 0.00 0.00", "O -0.08 4.05 -0.45", "O 0.45 -0.50 -0.74", "O -3.17 -0.72 -0.45", "H 1.04 -2.06 -0.48", "H -4.95 1.91 -0.59", "H -3.50 0.20 -0.51", "O -1.97 -2.77 -1.49", "H -0.55 4.91 -0.41", "O -4.00 1.84 -0.79", "O -1.76 2.51 -2.00", "Si -0.29 3.17 -1.79", "O 0.77 1.97 -1.63", "O 1.44 -2.96 -0.46", "Si -3.00 -1.55 -1.80", "O -3.56 4.33 -1.60", "O -4.46 6.42 -0.45", "Si 0.96 0.41 -1.99", "Si -3.35 2.77 -1.96", "H -7.50 2.55 -0.45", "O -7.07 1.67 -0.45", "H -2.26 6.49 -0.46"]}}, "orbital_levels_from_the_vacuum_eV": {"about": "A thin slab's edges differ from a thick crystal's, and may be those of either face. An empty level within 1.2 eV of the vacuum is left out.", "r²SCAN+rVV10": {"clean_slab_over_the_whole_zone": {"highest_filled": -8.49, "lowest_empty": -2.05}, "free_adsorbate": {"highest_filled": -6.14, "lowest_empty": -2.11}, "with_the_adsorbate_on_the_mesh": {"highest_filled": -6.25, "lowest_empty": -2.28, "shares_of_those_on_the_adsorbate": [0.97, 0.97]}}, "HSE06": {"clean_slab_over_the_whole_zone": {"highest_filled": -9.4, "lowest_empty": -1.85}, "free_adsorbate": {"highest_filled": -6.67, "lowest_empty": -1.78}, "with_the_adsorbate_on_the_mesh": {"highest_filled": -6.75, "lowest_empty": -1.91, "shares_of_those_on_the_adsorbate": [0.97, 0.97]}}}, "runs_below": "They are those on the slab with its adsorbate, and any that ran out of memory. The references' had like inputs, and are left out with their warnings. The first steps were stopped after six on purpose, which the DFT code can call a failure.", "run_times": ["relaxations with a learned potential, and not DFT (135 atoms): 21 s on one shared H100.", "search for poses with the learned potential PET-MAD-S 1.6.0 and D3 (135 atoms): 1,887 s on 16 vCPUs (AMD EPYC).", "r²SCAN+rVV10 first steps from several poses in the DFT code, 3 runs (135 atoms): 228 to 405 s each on 8 vCPUs (AMD EPYC, Intel Xeon).", "r²SCAN+rVV10 relaxation, 5 runs (135 atoms): 191 to 568 s each on 8 vCPUs (AMD EPYC, Intel Xeon).", "r²SCAN+rVV10 single point, 2 runs (135 atoms): 85 to 154 s each on 8 vCPUs (AMD EPYC).", "rev-vdW-DF2 and RPBE single points (135 atoms): 53 s on 8 vCPUs (Intel Xeon).", "HSE06 single point (135 atoms): 330 s on 8 vCPUs (Intel Xeon).", "ωB97M-V single point (135 atoms): 1,085 s on 8 vCPUs (Intel Xeon)."]}